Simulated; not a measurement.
{"formula": "C8H13CdCl2N5O4", "space_group": "P-1", "property": "band gap", "method": {"name": "HSE06, without phonons or spin–orbit coupling, but for the values that name the coupling", "program": "dft", "known_error": "In our tests on crystals other than halides to which it gave 4 to 6 eV, HSE06 missed 14 measured band gaps by 0.4 eV on average, nearly always too narrow, and 28 edges of absorption by as much, either way."}, "values": {"band_gap_eV": 4.45, "gap_type": "direct", "valence_top_at": "Γ", "conduction_bottom_at": "Γ", "least_direct_gap_eV": 4.45, "band_gap_with_spin_orbit_eV": 4.45}, "structure": {"cell": {"a": 7.259, "b": 7.752, "c": 12.328, "alpha": 85.18, "beta": 75.62, "gamma": 79.28}, "sites": [["Cd", "2i", 0.2238, 0.4909, 0.0576], ["C", "2i", 0.0335, 0.2093, 0.7803], ["C", "2i", 0.0781, 0.6003, 0.6139], ["C", "2i", 0.0795, 0.4342, 0.6707], ["C", "2i", 0.2013, 0.2907, 0.6156], ["C", "2i", 0.2748, 0.9697, 0.6735], ["C", "2i", 0.3164, 0.4438, 0.4617], ["C", "2i", 0.3818, 0.0933, 0.1494], ["C", "2i", 0.4223, 0.9597, 0.8266], ["O", "2i", 0.0215, 0.2554, 0.3536], ["O", "2i", 0.2163, 0.9242, 0.4087], ["O", "2i", 0.3087, 0.2703, 0.1816], ["O", "2i", 0.4489, 0.95, 0.7072], ["N", "2i", 0.024, 0.6204, 0.226], ["N", "2i", 0.1689, 0.1478, 0.687], ["N", "2i", 0.2031, 0.5934, 0.5087], ["N", "2i", 0.3218, 0.2873, 0.5143], ["N", "2i", 0.4287, 0.4596, 0.3578], ["H", "2i", 0.0154, 0.877, 0.1491], ["H", "2i", 0.1214, 0.0306, 0.4074], ["H", "2i", 0.1812, 0.8823, 0.7234], ["H", "2i", 0.2077, 0.7138, 0.4654], ["H", "2i", 0.1946, 0.2693, 0.2458], ["H", "2i", 0.2836, 0.0068, 0.1957], ["H", "2i", 0.3109, 0.9409, 0.585], ["H", "2i", 0.3397, 0.9633, 0.3774], ["H", "2i", 0.3271, 0.8681, 0.8693], ["H", "2i", 0.3589, 0.0932, 0.8532], ["H", "2i", 0.3927, 0.0845, 0.0601], ["H", "2i", 0.4029, 0.5684, 0.3087], ["H", "2i", 0.4716, 0.3467, 0.3156], ["Cl", "2i", 0.0318, 0.7177, 0.9451], ["Cl", "2i", 0.4901, 0.6517, 0.0994]], "relaxed_in": "r²SCAN+rVV10", "starting_structure": "a measured one from the Crystallography Open Database"}, "ground_state": {"method": "r²SCAN+rVV10", "program": "dft", "energy_above_hull_meV_per_atom": 163, "band_gap_eV": 3.65, "magnetic_order": "none"}, "notes_on_the_results": {"notes": ["Spin–orbit coupling doesn't change the gap in r²SCAN on this structure, and so is taken not to change HSE06's."]}, "run_times": {"this_property": ["HSE06 single point with band energies (66 atoms, 12 k-points, bands at 6 k-points): 44 s on 32 vCPUs (AMD EPYC).", "r²SCAN single point, 2 runs (66 atoms): 11 s (18 k-points) and 28 s (75 k-points) on 16 vCPUs (AMD EPYC).", "r²SCAN single point with band energies, 2 runs (66 atoms, 18 k-points): 13 s (bands at 15 k-points) and 38 s (bands at 94 k-points) on 16 vCPUs (AMD EPYC).", "r²SCAN+SOC single point with band energies (66 atoms, 18 k-points, with a search for the band edges over many further k-points): 36 s on 16 vCPUs (AMD EPYC).", "Together these used 57 vCPU-minutes.", "Of these, the runs added for a study of the band edges with spin–orbit coupling (methods run: r²SCAN, r²SCAN+SOC) used 34 vCPU-minutes.", "A calculation may also rest on runs that weren't added for it."]}}